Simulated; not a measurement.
{"material": "amorphous SiO₂/largely crystalline HfO₂ with an oxide layer of 75% Dy and 25% Y", "family": "dipole layers between amorphous silica and largely crystalline hafnia", "design": {"dopant": "Y", "codopant": "Dy", "share": 75}, "added_cations_1e14_per_cm2": {"Dy": 5.44, "Y": 1.81}, "method": "Learned potentials made this structure. NEP89 quenched the two films, and PET-MAD relaxed them, and then, with every mass set to 25 u, melted the middle of the stack at 5000 K, held it at 3200 K for 4.5 ps, cooled it to 1400 K in 9 ps and then to 100 K, and relaxed it. r²SCAN in our DFT code at 500 eV (PAW, Γ point, dipole correction) then relaxed it for up to 12 steps, towards 0.12 eV/Å. Atoms tagged 0 stayed where the potentials put them, and those tagged 2 moved as one body. The undoped stacks' and crystalline oxides' values were calculated beforehand in our DFT code, with the same PAW files. A threshold shift is the vacuum step of a blank, which is the same stack with a layer of HfO₂, less this stack's. The learned potential is poor for open 4f shells, so it melted Y in place of Dy, and only the DFT relaxation tells the two apart. There Dy is trivalent, with its 4f electrons held in the core, so their levels are left out of the gap.", "check_against_measurements": "This method missed its check: for six elements, differences between mean shifts were 0.32 V off, where 0.25 was allowed and predicting no change gives 0.44. That supports a large change's direction, and not its size. The other quantities are unchecked. Measured with Dy alone, in other stacks: about −0.25 V from a 1 nm cap, of which an unknown share reached the interface (Van Elshocht et al., Journal of Vacuum Science and Technology B 27, 209, 2009). Measured with Y alone, in other stacks: −0.14 V for 0.1 nm of its oxide, and −0.22 V for 0.7 nm (Zheng et al., IEEE Transactions on Electron Devices, 2022).", "limits": "There is no silicon channel, gate metal or fixed charge, and the layer was put at the interface by hand. The potentials have no explicit long-range electrostatics. PET-MAD's energies favour large dipoles more than r²SCAN's do, so it probably exaggerates differences between layers. The slab's free faces can set its gap. The melt's height is fixed by an assumed volume for each oxide, which the added thickness mostly repeats.", "note": "This is one small glass. Its step scatters from glass to glass by 0.6 to 1.2 V, depending on the layer, so only the mean of many is a prediction. A state's shares are as our DFT code divides it among the atoms, and another division would give other shares.", "caution": "Some of these results are doubtful; see the notes after them.", "zero_of_the_shifts": "The blank only adds HfO₂ to HfO₂, which should shift nothing, yet its vacuum step lies 0.26 ± 0.05 V from that of the stack with no layer, for an unknown cause. So the zero of these shifts is unsure by about that much, and those from the blank were mostly more negative than the measured ones.", "threshold_shift_of_all_cells_V": {"mean": -0.321, "standard_error": 0.068, "cells": 128, "mean_from_the_stack_with_no_layer": -0.056}, "r2SCAN": {"vacuum_step_hafnia_less_silica_eV": -1.154, "slab_gap_eV": 4.009, "highest_filled_state_shares": {"O": 0.94, "Si": 0.04, "Hf": 0.0, "Y": 0.0, "Dy": 0.02}, "lowest_empty_state_shares": {"O": 0.43, "Si": 0.0, "Hf": 0.49, "Y": 0.0, "Dy": 0.07}, "threshold_shift_V": -0.366, "largest_force_left_eV_per_angstrom": 0.1, "dopants": {"Dy": {"effective_coordination_number": 5.29, "oxygen_bond_angstrom": 2.247, "share_of_its_oxygens_on_Si": 0.2, "share_of_its_oxygens_on_Hf": 0.8}, "Y": {"effective_coordination_number": 5.37, "oxygen_bond_angstrom": 2.235, "share_of_its_oxygens_on_Si": 0.7, "share_of_its_oxygens_on_Hf": 0.4}}, "Si_O_Si_bridges": 44, "oxygens_on_one_Si": 9, "O_O_bonds": 0}, "structure_from_the_learned_potentials": {"cell_angstrom": [10.5, 10.5, 29.0], "elements": "O Si O Si O O O Si O O Si Si O O Si Si O Si O Si O O O O O O Si O O Si Si O Si O O O O O O O O O Si O Si Si Si Si O O O O O O O O Si Si O O O O Si Si O O Si O O O O Si O O Hf O Hf O O O O O O O Hf Hf O Hf O O O O O O O O O O O Hf O Hf O O O Hf Hf O Hf O Hf O O O O Hf O O O O O Hf Hf Hf O Hf O Hf O O O O O Hf Hf O Hf Hf Hf O Hf O Hf O O O O O O Y Dy O O Y O Dy O Dy Dy O O Dy O Dy", "tags": "10011010111001110001011000111001110010000001100101111000100010110011111012112111111111122212211122222221211122212221212122211111222121122221112211111111111111111111", "positions_angstrom": [[8.58, 0.561, 12.86], [8.084, 5.656, 6.584], [2.458, 1.23, 7.78], [2.032, 1.296, 11.618], [4.135, 6.105, 9.891], [4.621, 7.228, 5.489], [2.839, 3.118, 9.701], [8.967, 0.831, 7.169], [2.033, 0.353, 12.898], [5.943, 8.284, 10.514], [4.314, 5.475, 11.363], [7.81, 8.662, 6.786], [7.625, 8.585, 8.419], [8.433, 6.246, 10.887], [2.44, 7.179, 12.181], [6.688, 9.3, 9.548], [8.011, 5.58, 8.213], [2.859, 3.557, 5.751], [8.404, 7.239, 6.257], [8.09, 6.328, 12.517], [5.014, 1.647, 7.227], [2.053, 7.616, 13.695], [7.254, 5.139, 13.188], [6.356, 9.006, 6.154], [0.539, 3.223, 7.949], [4.599, 8.04, 7.953], [4.256, 2.691, 10.43], [9.822, 4.268, 10.114], [5.462, 9.25, 13.148], [5.016, 5.669, 5.903], [3.93, 6.607, 8.379], [7.44, 10.392, 10.496], [1.224, 7.392, 9.255], [3.71, 8.21, 11.91], [9.648, 1.973, 6.22], [4.716, 5.544, 7.481], [1.441, 0.775, 10.188], [10.43, 6.488, 8.937], [6.643, 5.344, 5.819], [5.637, 10.237, 8.742], [2.336, 6.854, 8.137], [2.965, 3.714, 7.363], [6.07, 1.26, 8.374], [9.398, 3.566, 12.687], [5.549, 8.003, 12.062], [10.417, 3.417, 6.43], [4.815, 8.59, 6.423], [9.544, 6.882, 15.081], [9.85, 0.458, 8.463], [8.288, 6.167, 15.948], [0.404, 6.332, 15.722], [3.645, 1.594, 11.452], [1.487, 7.276, 10.868], [3.967, 4.629, 5.156], [7.546, 1.38, 7.727], [0.984, 8.976, 9.028], [8.751, 0.41, 11.292], [3.644, 0.997, 6.638], [3.87, 9.921, 6.208], [9.304, 4.615, 6.199], [4.8, 3.945, 11.307], [1.226, 3.705, 5.448], [9.13, 5.656, 9.519], [9.992, 3.134, 11.264], [8.76, 9.914, 6.381], [3.258, 1.998, 5.392], [0.299, 10.287, 9.588], [5.58, 2.22, 9.615], [2.906, 5.599, 12.18], [9.426, 6.532, 13.475], [1.028, 2.649, 11.857], [2.073, 2.758, 8.315], [9.751, 3.532, 18.158], [3.058, 9.242, 22.022], [6.494, 1.198, 16.388], [7.896, 7.989, 19.835], [1.306, 8.127, 22.307], [4.361, 5.558, 16.402], [1.48, 7.976, 20.121], [6.126, 0.007, 18.386], [6.05, 7.833, 17.964], [6.876, 5.35, 18.099], [3.222, 10.49, 18.475], [6.615, 9.286, 16.157], [1.378, 9.341, 18.636], [3.081, 6.743, 19.696], [6.631, 1.18, 14.463], [10.057, 0.214, 23.41], [8.305, 4.312, 23.836], [4.804, 4.311, 23.844], [3.057, 7.982, 18.038], [8.308, 1.506, 23.785], [1.308, 9.566, 23.834], [4.755, 7.898, 20.214], [3.061, 2.725, 18.113], [8.454, 0.221, 19.494], [10.056, 9.242, 22.021], [8.305, 9.564, 23.836], [4.806, 6.755, 23.786], [3.058, 5.462, 23.412], [10.053, 1.465, 21.826], [3.058, 0.211, 23.413], [1.303, 6.756, 23.779], [0.567, 1.056, 17.831], [1.302, 1.507, 23.783], [10.047, 1.54, 19.637], [7.878, 9.225, 18.209], [1.283, 2.834, 20.023], [6.556, 0.212, 23.412], [3.059, 3.992, 22.021], [8.304, 2.876, 22.31], [4.206, 8.21, 15.648], [6.552, 3.993, 22.023], [3.058, 1.465, 21.83], [4.807, 9.563, 23.84], [1.244, 3.819, 18.022], [6.551, 6.716, 21.83], [2.011, 5.567, 18.342], [6.554, 9.244, 22.02], [1.188, 0.23, 20.11], [10.056, 6.714, 21.826], [8.305, 8.127, 22.31], [6.555, 5.461, 23.414], [10.207, 10.191, 16.12], [4.83, 2.265, 20.109], [4.63, 9.302, 17.339], [8.351, 2.629, 20.255], [8.157, 4.126, 17.007], [1.309, 4.314, 23.836], [3.057, 6.715, 21.829], [4.81, 1.506, 23.788], [6.823, 2.574, 18.063], [8.308, 6.753, 23.78], [2.914, 1.493, 19.766], [6.327, 6.684, 19.651], [10.057, 3.99, 22.021], [4.806, 8.125, 22.311], [1.308, 2.876, 22.309], [10.057, 5.462, 23.409], [9.946, 9.031, 17.907], [6.759, 1.472, 19.746], [4.64, 5.383, 19.576], [4.805, 2.875, 22.313], [6.555, 1.467, 21.828], [9.178, 1.865, 10.683], [9.058, 3.438, 15.35], [5.337, 6.38, 12.2], [9.906, 9.854, 10.869], [9.349, 8.563, 15.132], [7.441, 9.647, 14.052], [2.364, 1.276, 16.461], [0.555, 1.16, 15.07], [8.411, 0.458, 16.68], [3.381, 9.42, 13.822], [6.496, 3.429, 15.9], [6.081, 6.771, 15.997], [7.264, 7.764, 12.714], [2.499, 6.792, 16.123], [4.955, 4.064, 17.884], [1.666, 9.538, 16.414], [1.649, 3.487, 16.098], [7.506, 3.134, 13.814], [4.48, 0.571, 16.19], [0.389, 3.16, 14.324]]}, "structure_after_r2SCAN": {"cell_angstrom": [10.5, 10.5, 29.0], "elements": "O Si O Si O O O Si O O Si Si O O Si Si O Si O Si O O O O O O Si O O Si Si O Si O O O O O O O O O Si O Si Si Si Si O O O O O O O O Si Si O O O O Si Si O O Si O O O O Si O O Hf O Hf O O O O O O O Hf Hf O Hf O O O O O O O O O O O Hf O Hf O O O Hf Hf O Hf O Hf O O O O Hf O O O O O Hf Hf Hf O Hf O Hf O O O O O Hf Hf O Hf Hf Hf O Hf O Hf O O O O O O Y Dy O O Y O Dy O Dy Dy O O Dy O Dy", "tags": "10011010111001110001011000111001110010000001100101111000100010110011111012112111111111122212211122222221211122212221212122211111222121122221112211111111111111111111", "positions_angstrom": [[8.586, 0.61, 12.862], [8.084, 5.656, 6.584], [2.458, 1.23, 7.78], [1.883, 1.418, 11.582], [4.117, 6.07, 9.889], [4.621, 7.228, 5.489], [2.838, 3.141, 9.69], [8.967, 0.831, 7.169], [1.773, 0.493, 12.863], [5.796, 8.228, 10.416], [4.203, 5.472, 11.386], [7.81, 8.662, 6.786], [7.625, 8.585, 8.419], [8.431, 6.414, 10.769], [2.299, 7.176, 12.116], [6.65, 9.257, 9.548], [8.011, 5.58, 8.213], [2.859, 3.557, 5.751], [8.404, 7.239, 6.257], [7.964, 6.465, 12.351], [5.014, 1.647, 7.227], [1.872, 7.636, 13.601], [7.1, 5.224, 12.808], [6.356, 9.006, 6.154], [0.539, 3.223, 7.949], [4.599, 8.04, 7.953], [4.219, 2.692, 10.462], [9.681, 4.256, 9.945], [5.227, 9.334, 12.973], [5.016, 5.669, 5.903], [3.93, 6.607, 8.379], [7.404, 10.259, 10.598], [1.205, 7.392, 9.226], [3.514, 8.239, 11.773], [9.648, 1.973, 6.22], [4.716, 5.544, 7.481], [1.399, 0.836, 10.136], [10.43, 6.488, 8.937], [6.643, 5.344, 5.819], [5.637, 10.237, 8.742], [2.336, 6.854, 8.137], [2.965, 3.714, 7.363], [6.07, 1.26, 8.374], [9.152, 3.642, 12.414], [5.349, 8.042, 11.969], [10.417, 3.417, 6.43], [4.815, 8.59, 6.423], [9.213, 7.146, 14.931], [9.85, 0.458, 8.463], [7.88, 6.469, 15.684], [0.005, 6.574, 15.683], [3.527, 1.646, 11.495], [1.337, 7.242, 10.836], [3.967, 4.629, 5.156], [7.546, 1.38, 7.727], [0.984, 8.976, 9.028], [8.735, 0.384, 11.296], [3.644, 0.997, 6.638], [3.87, 9.921, 6.208], [9.304, 4.615, 6.199], [4.747, 3.95, 11.356], [1.226, 3.705, 5.448], [9.102, 5.707, 9.467], [9.841, 3.134, 11.083], [8.76, 9.914, 6.381], [3.258, 1.998, 5.392], [0.293, 10.287, 9.582], [5.546, 2.187, 9.654], [2.743, 5.579, 12.118], [9.262, 6.628, 13.356], [0.882, 2.773, 11.696], [2.073, 2.758, 8.315], [9.31, 3.83, 17.819], [2.566, 9.694, 21.629], [6.043, 1.509, 15.961], [7.447, 8.405, 19.481], [0.814, 8.58, 21.915], [3.994, 5.772, 16.152], [1.006, 8.397, 19.74], [5.684, 0.36, 18.015], [5.589, 8.159, 17.645], [6.419, 5.682, 17.757], [2.784, 10.866, 18.111], [6.28, 9.545, 15.884], [0.907, 9.746, 18.226], [2.622, 7.176, 19.351], [6.218, 1.347, 14.04], [9.565, 0.667, 23.018], [7.813, 4.765, 23.444], [4.312, 4.764, 23.451], [2.567, 8.348, 17.666], [7.816, 1.959, 23.392], [0.816, 10.019, 23.441], [4.292, 8.354, 19.817], [2.586, 3.069, 17.756], [8.01, 0.656, 19.056], [9.564, 9.694, 21.628], [7.813, 10.016, 23.443], [4.314, 7.207, 23.394], [2.566, 5.914, 23.02], [9.561, 1.917, 21.433], [2.566, 0.664, 23.02], [0.811, 7.208, 23.386], [0.131, 1.438, 17.412], [0.81, 1.96, 23.39], [9.567, 1.989, 19.218], [7.473, 9.602, 17.82], [0.817, 3.244, 19.643], [6.064, 0.665, 23.02], [2.567, 4.445, 21.629], [7.812, 3.329, 21.918], [3.861, 8.427, 15.434], [6.06, 4.446, 21.63], [2.566, 1.918, 21.438], [4.315, 10.015, 23.447], [0.81, 4.21, 17.66], [6.059, 7.168, 21.438], [1.649, 5.897, 18.066], [6.062, 9.696, 21.628], [0.701, 0.643, 19.702], [9.564, 7.167, 21.433], [7.813, 8.58, 21.917], [6.063, 5.914, 23.022], [9.834, 10.663, 15.67], [4.356, 2.71, 19.7], [4.192, 9.622, 17.072], [7.843, 3.048, 19.863], [7.708, 4.416, 16.652], [0.817, 4.766, 23.443], [2.565, 7.168, 21.436], [4.318, 1.958, 23.396], [6.327, 2.927, 17.684], [7.816, 7.206, 23.387], [2.42, 1.862, 19.39], [5.884, 7.068, 19.303], [9.565, 4.443, 21.628], [4.314, 8.578, 21.919], [0.816, 3.329, 21.916], [9.565, 5.914, 23.017], [9.505, 9.468, 17.498], [6.294, 1.844, 19.364], [4.206, 5.81, 19.32], [4.313, 3.327, 21.92], [6.063, 1.92, 21.436], [9.065, 1.814, 10.577], [8.728, 3.836, 15.043], [5.076, 6.458, 12.307], [9.918, 9.863, 10.878], [9.051, 8.809, 14.868], [7.148, 9.822, 13.857], [2.001, 1.664, 16.052], [0.198, 1.705, 14.729], [7.981, 0.84, 16.206], [3.17, 9.57, 13.66], [6.187, 3.608, 15.451], [5.676, 7.039, 15.759], [7.074, 7.85, 12.6], [2.162, 6.951, 15.867], [4.495, 4.379, 17.743], [1.246, 9.99, 16.024], [1.38, 3.994, 15.783], [7.253, 3.259, 13.477], [4.058, 0.774, 15.761], [0.09, 3.738, 14.067]]}, "notes_on_the_results": {"known_limit": "Where our DFT code holds a lanthanide's 4f shell in the core, it uses pslibrary's PAW files with an added f projector. That projector was set by agreement with VASP, so a repeat in VASP isn't wholly independent. "}, "run_times": ["melt and quench of 2 cells with the learned potential PET-MAD, 64 runs (164 atoms): 2,912 to 4,964 s each on 4 vCPUs (AMD EPYC, Intel Xeon).", "r²SCAN relaxation in our DFT code, 128 runs (164 atoms): 131 to 1,145 s each on 16 vCPUs (AMD EPYC, Intel Xeon).", "HSE06 single point in our DFT code, 4 runs (164 atoms): 548 to 1,209 s each on 16 vCPUs (AMD EPYC, Intel Xeon)."]}